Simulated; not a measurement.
{"formula": "Hf6NiSb2", "space_group": "P-62m", "property": "surface energy and work function", "of": {"face": "(1 1 -2 0)", "terminations": ["2 Hf, with NiSb2 at 0.92 Å beneath it as cut", "Hf, with 2 Hf at 0.31 Å beneath it as cut"]}, "method": {"name": "r²SCAN on a slab", "program": "dft", "known_error": "In our r²SCAN tests, work functions were 0.2 eV too low on average and up to 0.7 (37 faces of 16 crystals), and five elements' mean surface energies within 21% of measurement; compounds' are untested."}, "notes": ["The slab has no spin, so any moment that Ni would take up at the face is left out.", "The surface stress is rough: in our test on one face of a metal, it went from 0.8 to 1.9 N/m with the mesh and the thickness.", "The cut breaks 20.8 Hf–Hf (3.22 to 3.31 Å), 16.6 Hf–Sb (2.96 to 2.98 Å) and 2.1 Hf–Ni (3.06 Å) bonds per nm², for the two new faces together.", "The slab's two sides differ, so its energy and stress are their means, and any pair of numbers is in the order of the terminations.", "The slab is bare and stoichiometric. A learned potential (PET-OMat) chose its cut and starting positions, from which r²SCAN relaxed it, with its middle held. A reconstruction may have been missed, and no other thickness was tried.", "The values leave out spin–orbit coupling."], "values": {"mean_surface_energy_J_per_m2": 1.77, "work_function_eV": [3.26, 4.0], "mean_tensile_surface_stress_averaged_over_directions_N_per_m": 0.7, "outer_atoms_move_out_from_slab_middle_A": [{"Hf": -0.17}, {"Hf": 0.01}]}, "structure": {"cell": {"a": 7.676, "c": 3.614}, "sites": [["Hf", "3f", 0.3988, 0, 0], ["Hf", "3g", 0.7604, 0, 0.5], ["Ni", "1a", 0, 0, 0], ["Sb", "2d", "1/3", "2/3", 0.5]], "relaxed_in": "r²SCAN", "starting_structure": "a calculated one from the Materials Project", "slab": {"atoms": 27, "thickness_A": 11.5, "surface_cell": {"a": 3.61, "b": 13.29, "gamma": 90.0}}}, "ground_state": {"method": "r²SCAN", "program": "dft", "energy_above_hull_meV_per_atom": 0, "magnetic_order": "none"}, "run_times": {"this_property": ["The learned potential PET-OMat, first guess at the structure, which DFT may not use (9 atoms): 16 s on 4 vCPUs (AMD EPYC).", "The learned potential PET-OMat, screening and relaxations of candidate slabs, 3 runs (at most 112 atoms): from 29 s (1 face) to 2.8 min (9 faces) on 16 vCPUs (Intel Xeon), summing to 3.8 min.", "r²SCAN relaxation in a fixed cell (18 atoms, 50 k-points, cell with vacuum, 5 steps): 1.7 min on 4 vCPUs (Intel Xeon 6975P-C).", "r²SCAN relaxation in a fixed cell, 2 runs (27 atoms, cell with vacuum): 42 s (25 k-points, 6 steps) and 91 s (30 k-points, 5 steps) on 16 vCPUs.", "r²SCAN single point, 5 runs: from 49 s (9 atoms, 1,152 k-points) to 8.1 min (27 atoms, 75 k-points, cell with vacuum) on 4 vCPUs, summing to 20 min.", "r²SCAN single point (27 atoms, 64 k-points, cell with vacuum): 41 s on 16 vCPUs (AMD EPYC).", "Together these used 3.2 vCPU-hours.", "These runs were for 3 cuts of its faces together."]}}